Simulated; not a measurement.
{"formula": "BaLaCuS3", "space_group": "Pnma", "property": "electric field gradients and quadrupole couplings", "method": {"name": "r²SCAN+rVV10", "program": "dft", "known_error": "In our tests on 74 crystals, 83 quadrupole couplings of various elements lay typically 10% from the measured ones, and within 25% four times in five, though small ones can be far off."}, "notes": ["The gradients are for atoms at rest. Vzz is the tensor's principal value of largest size. A coupling is the size of eQVzz/h, for the isotope's tabulated quadrupole moment Q (Stone, IAEA, INDC(NDS)-0833, 2021). A site's number counts its element's sites in the structure's order.", "The remaining notes are on the crystal's structure and ground state.", "A crystal with this formula and space group has been made, but this one began from another, predicted structure, and needn't have the same arrangement of atoms.", "r²SCAN+rVV10 puts Cu's and Ag's filled d levels too high, so such a compound's gap is typically 0.6 to 1.1 eV too narrow, and can close."], "caution": "Some of these results are doubtful; see the notes after them.", "values": {"sites": {"Ba": {"Vzz_1e21_V_per_m2": 7.4, "asymmetry": 0.18, "isotope": "137Ba", "quadrupole_coupling_size_MHz": 42.2, "highest_NQR_line_MHz": 21.2}, "La": {"Vzz_1e21_V_per_m2": -4.2, "asymmetry": 1.0, "isotope": "139La", "quadrupole_coupling_size_MHz": 20.9, "highest_NQR_line_MHz": 4.0}, "Cu": {"Vzz_1e21_V_per_m2": -0.96, "asymmetry": 0.41, "Vzz_axis": "towards a neighbouring S", "isotope": "63Cu", "quadrupole_coupling_size_MHz": 5.1, "highest_NQR_line_MHz": 2.62}, "S1": {"Vzz_1e21_V_per_m2": -1.11, "asymmetry": 0.47, "isotope": "33S", "quadrupole_coupling_size_MHz": 1.86, "highest_NQR_line_MHz": 0.963}, "S2": {"Vzz_1e21_V_per_m2": 5.82, "asymmetry": 0.1, "isotope": "33S", "quadrupole_coupling_size_MHz": 9.77, "highest_NQR_line_MHz": 4.9}, "S3": {"Vzz_1e21_V_per_m2": -5.37, "asymmetry": 0.36, "isotope": "33S", "quadrupole_coupling_size_MHz": 9.01, "highest_NQR_line_MHz": 4.61}}}, "structure": {"cell": {"a": 13.827, "b": 4.116, "c": 10.95}, "sites": [["Ba", "4c", 0.2212, 0.25, 0.0281], ["La", "4c", 0.0152, 0.25, 0.3287], ["Cu", "4c", 0.4888, 0.25, 0.5909], ["S", "4c", 0.108, 0.25, 0.5652], ["S", "4c", 0.362, 0.25, 0.7331], ["S", "4c", 0.4162, 0.25, 0.3963]], "relaxed_in": "r²SCAN+rVV10", "starting_structure": "a calculated one from the Open Quantum Materials Database"}, "ground_state": {"method": "r²SCAN+rVV10", "program": "dft", "energy_above_hull_meV_per_atom": 75, "magnetic_order": "none"}, "notes_on_the_results": {"notes": ["By Löwdin's projections, Cu's d orbitals hold 9.78 electrons, and dxy + dx²−y² − (dxz + dyz)/2 − dz² is 0.00, with z along the axis of Vzz. These counts move charge from anions to cations, so they compare only between sites with like neighbours, and to about 0.03 electron. A positive imbalance makes Vzz more positive, but uneven p orbitals, which aren't counted, often outweigh it.", "Where the asymmetry is near 1, Vzz's sign and axis say little.", "The remaining notes are on the crystal's structure and ground state.", "The crystal lies 75 meV per atom above another structure of this formula, one from the Materials Project in space group Pnma too but with its atoms arranged differently."]}, "run_times": {"this_property": ["r²SCAN+rVV10 single point with electric field gradients (24 atoms, 72 k-points): 18 s on 16 vCPUs (Intel Xeon).", "r²SCAN+rVV10 single point (24 atoms, 72 k-points): 24 s on 16 vCPUs (Intel Xeon).", "Together these used 11 vCPU-minutes."]}}